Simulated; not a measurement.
{"formula": "Ba2Rh3IrSn4", "space_group": "P-4m2", "property": "band gap", "method": {"name": "HSE06, without phonons or spin–orbit coupling", "program": "dft", "known_error": "In our tests HSE06 closed several narrow gaps, of up to 0.3 eV, and an optical one of 0.75 eV. A zero can also be false where the real crystal has a lower symmetry."}, "structure": {"cell": {"a": 4.604, "c": 10.995}, "sites": [["Ba", "2g", 0, 0.5, 0.2458], ["Rh", "1a", 0, 0, 0], ["Rh", "2g", 0, 0.5, 0.6268], ["Ir", "1b", 0.5, 0.5, 0], ["Sn", "1c", 0.5, 0.5, 0.5], ["Sn", "1d", 0, 0, 0.5], ["Sn", "2g", 0, 0.5, 0.8776]], "relaxed_in": "r²SCAN", "starting_structure": "a calculated one from the Alexandria database"}, "values": {"band_gap_eV": 0.0, "band_gap_with_spin_orbit_eV": null}, "ground_state": {"method": "r²SCAN", "program": "dft", "energy_above_hull_meV_per_atom": 23, "band_gap_eV": 0.0, "band_gap_with_spin_orbit_eV": 0.0, "magnetic_order": "none"}, "notes_on_the_results": {"notes": ["HSE06 with spin–orbit coupling wasn't run, since so plain a metal would have no gap with it either."]}, "run_times": {"this_property": ["HSE06 single point with band energies (10 atoms, 64 k-points, bands at 5 k-points): 36 s on 16 vCPUs (AMD EPYC)."]}}